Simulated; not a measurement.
{"formula": "KMnVS3", "space_group": "Cmcm", "property": "altermagnetism and spin splitting", "method": {"name": "r²SCAN", "program": "dft", "known_error": "Its classing of a given order agreed with a second analysis for all 137 antiferromagnets in our tests, so it is as sure as the calculated order and structure."}, "notes": ["These values belong to the calculated collinear order, which may well not be the real one, and another order would have others.", "The remaining notes are on the crystal's structure and ground state.", "r²SCAN can choose the wrong magnetic order, or give one to a crystal that really has none."], "caution": "The crystal's structure or ground state is in some doubt; see the notes after the results.", "values": {"is_altermagnet": false, "largest_spin_moment_within_a_sphere_μB": 3.64, "best_other_order_less_best_altermagnet_meV_per_magnetic_atom": -52}, "structure": {"cell": {"a": 3.714, "b": 14.333, "c": 9.546}, "sites": [["K", "4c", 0, 0.2529, 0.25], ["Mn", "4c", 0, 0.5308, 0.25], ["V", "4a", 0, 0, 0], ["S", "4c", 0, 0.9348, 0.25], ["S", "8f", 0, 0.3858, 0.5476]], "relaxed_in": "r²SCAN", "starting_structure": "a calculated one from the Alexandria database"}, "ground_state": {"method": "r²SCAN", "program": "dft", "energy_above_hull_meV_per_atom": 61, "magnetic_order": "antiferromagnetic"}, "notes_on_the_results": {"notes": ["In the calculated order, spins are opposed in half of the Mn–V pairs at 3.06 Å and in all of the Mn–Mn pairs at 3.71 Å. The real crystal's pattern can be another.", "It isn't an altermagnet, since a translation takes one spin's atoms to the other's, which makes the two spins' bands the same at every k-point. Of the orders that were searched, the best altermagnet lies 52 meV per Mn or V atom higher. That compares the best order of each sort on the structure and k-points of the search's rougher runs, and so leaves out what each gains by relaxing.", "The remaining notes are on the crystal's structure and ground state.", "In its magnetic order, a distortion strains the crystal by up to 0.7% and shifts atoms by up to 0.04 Å, which is averaged out in the structure that is given.", "Calculated moments can open a gap as narrow as this crystal's in one that is really a metal, as r²SCAN's do in TaSe₂, though a real gap may also be wider."]}}